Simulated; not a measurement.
{"formula": "V3CoN", "space_group": "Cmcm", "property": "electric field gradients and quadrupole couplings", "method": {"name": "r²SCAN", "program": "dft", "known_error": "In our tests on 74 crystals, none a known magnet or with a U, 83 quadrupole couplings lay typically 10% from the measured ones, but small ones can be far off, and in four salts with nearly degenerate d orbitals Fe's Mössbauer splittings were mostly 1.6 to 3 times too large."}, "notes": ["The gradients are for atoms at rest. Vzz is the tensor's principal value of largest size. A coupling is the size of eQVzz/h, for the isotope's tabulated quadrupole moment Q (Stone, IAEA, INDC(NDS)-0833, 2021). A site's number counts its element's sites in the structure's order.", "The gradients are those of the magnetic state, whose order, uneven filling of the orbitals or slight distortion can give a site a gradient or an asymmetry that the structure's symmetry forbids. Where it makes a site's atoms differ, the largest is given. An NQR line leaves out the hyperfine field of that order, which would split it.", "The remaining notes are on the crystal's structure and ground state.", "r²SCAN can give a metal moments that are too large, or that the real one lacks, and can choose the wrong order."], "caution": "Some of these results are doubtful; see the notes after them.", "structure": {"cell": {"a": 2.867, "b": 10.003, "c": 7.713}, "sites": [["V", "4c", 0, 0.0462, 0.25], ["V", "8f", 0, 0.3675, 0.0477], ["Co", "4c", 0, 0.7438, 0.25], ["N", "4a", 0, 0, 0]], "relaxed_in": "r²SCAN", "starting_structure": "a calculated one from the Open Quantum Materials Database"}, "values": {"sites": {"V1": {"Vzz_1e21_V_per_m2": -3.45, "asymmetry": 0.78, "Vzz_axis": "along c", "isotope": "51V", "quadrupole_coupling_size_MHz": 4.33, "highest_NQR_line_MHz": 0.869}, "V2": {"Vzz_1e21_V_per_m2": 1.42, "asymmetry": 0.74, "Vzz_axis": "at 85° to its shortest bond (to N)", "isotope": "51V", "quadrupole_coupling_size_MHz": 1.78, "highest_NQR_line_MHz": 0.36}, "Co": {"Vzz_1e21_V_per_m2": -5.13, "asymmetry": 0.35, "isotope": "59Co", "quadrupole_coupling_size_MHz": 52.1, "highest_NQR_line_MHz": 11.0}, "N": {"Vzz_1e21_V_per_m2": -0.71, "asymmetry": 0.02, "isotope": "14N", "quadrupole_coupling_size_MHz": 0.35, "highest_NQR_line_MHz": 0.264}}}, "ground_state": {"method": "r²SCAN", "program": "dft", "energy_above_hull_meV_per_atom": 74, "magnetic_order": "antiferromagnetic"}, "notes_on_the_results": {"notes": ["By Löwdin's projections, V1's d orbitals hold 3.94 electrons, and dxy + dx²−y² − (dxz + dyz)/2 − dz² is +0.18, with z along the axis of Vzz; V2's d orbitals hold 3.92 electrons, and dxy + dx²−y² − (dxz + dyz)/2 − dz² is −0.13, with z along the axis of Vzz. These counts move charge from anions to cations, so they compare only between sites with like neighbours, and to about 0.03 electron. A positive imbalance makes Vzz more positive, but uneven p orbitals, which aren't counted, often outweigh it.", "At Co and N, a coarser mesh of k-points may change the gradient by up to a quarter, or by 0.04 × 10²¹ V/m² where it is small."]}, "run_times": {"this_property": ["r²SCAN single point with electric field gradients, 2 runs (20 atoms, spin-polarised): 94 s (400 k-points) and 3.5 min (850 k-points) on 16 vCPUs (Intel Xeon).", "r²SCAN single point (20 atoms, 450 k-points, spin-polarised): 3.1 min on 16 vCPUs (Intel Xeon).", "Together these used 2.2 vCPU-hours."]}}